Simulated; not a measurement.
{"formula": "Ca3WO6", "space_group": "P2_1/c", "property": "core-level binding energy in X-ray photoemission", "of": {"line": "Ca 2p3/2"}, "method": {"name": "HSE06 without the valence electrons' spin–orbit coupling, with a core electron taken out of one atom in a supercell of 80 atoms, and the valence electrons relaxed (ΔSCF)", "program": "dft", "known_error": "In our tests without moments, this calculation in HSE06 missed 25 measured lines of B to Ti by 0.45 eV on average, mostly on the low side."}, "notes": ["The hole leaves the supercell charged. The DFT code adds 0.51 eV for its periodic images, with the electrons' permittivity of 3.9 to 4.1 that it gives in r²SCAN.", "Counted from the valence band's top, an energy tells as much of that top as of the atom's charge, and a spectrum that is counted from the Fermi level would lie higher.", "The sites of Ca are numbered as the structure lists them, and a value without a site is the mean over its atoms.", "The energies are the calculation's own, with no measured line to set their scale. In the supercell, the DFT code's search for a lower state of the electrons was off. Satellites, vibrations and surfaces are left out.", "The remaining notes are on the crystal's structure and ground state.", "A real form can lie above another if it is made at high pressure or temperature. DFT can also misrank two forms, as r²SCAN puts rutile above anatase, and hcp Co above bcc.", "In a wide-gap oxide of Ti, V, Nb, Ta, Mo or W, the gap in r²SCAN is typically 0 to 15% below the measured edge of absorption, by our tests."], "caution": "The crystal's structure or ground state is in some doubt; see the notes after the results.", "values": {"binding_energy_from_the_valence_band_top_eV": 342.48, "binding_energy_from_the_valence_band_top_by_site_eV": {"Ca1": 341.91, "Ca2": 342.77}, "counted_from": "the valence band's top"}, "structure": {"cell": {"a": 5.527, "b": 5.814, "c": 9.692, "beta": 124.47}, "sites": [["Ca", "2a", 0, 0, 0], ["Ca", "4e", 0.2265, 0.0585, 0.7431], ["W", "2d", 0.5, 0, 0.5], ["O", "4e", 0.1658, 0.1754, 0.4497], ["O", "4e", 0.2609, 0.7251, 0.4279], ["O", "4e", 0.3911, 0.0546, 0.2753]], "relaxed_in": "r²SCAN", "starting_structure": "a measured one from the Crystallography Open Database"}, "ground_state": {"method": "r²SCAN", "program": "dft", "energy_above_hull_meV_per_atom": 8, "magnetic_order": "none"}, "notes_on_the_results": {"notes": ["The same calculation in plain r²SCAN gives a mean of 345.71 eV. Part of that difference is the core's own, and alike in all of the element's crystals.", "The remaining notes are on the crystal's structure and ground state.", "The crystal lies 8 meV per atom above another structure of this formula, one from the Materials Project in space group R-3."]}, "run_times": {"this_property": ["HSE06 single point (20 atoms, 16 k-points): 69 s on 16 vCPUs (AMD EPYC).", "r²SCAN DFPT permittivity and Born charges with their ground state (20 atoms, 36 k-points, 144-point k-mesh for the field's response in a reduced basis): 1.9 min on 16 vCPUs (AMD EPYC).", "pydefect, image-charge correction: 2 s on 4 vCPUs (AMD EPYC).", "HSE06 ΔSCF core-level binding energy from a ground state and a spin-polarised core-hole run, 2 runs (80 atoms, 4 k-points): 9.4 to 12 min each on 32 vCPUs (AMD EPYC).", "r²SCAN single point (20 atoms, 16 k-points): 9 s on 4 vCPUs (Intel Xeon).", "r²SCAN ΔSCF core-level binding energy from a ground state and a spin-polarised core-hole run, 2 runs (80 atoms, 4 k-points): 43 to 44 s each on 16 vCPUs (AMD EPYC).", "Together these used 12 vCPU-hours."]}}